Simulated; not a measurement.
{"formula": "Sc2Ru5GaB2", "space_group": "P4/mbm", "property": "plasma frequency and Fermi velocity", "method": {"name": "r²SCAN", "program": "The DFT code and BoltzTraP2 26.3.1", "known_error": "In our tests on 28 metals, its plasma frequencies missed the measured ones by 13% in the median and were mostly too high, most of all in the magnets Fe and FeSn, at 1.7 and 2.6 times the measured."}, "notes": ["BoltzTraP2 interpolated the bands from 560 irreducible k-points. The sums over the Fermi surface are at 300 K, without spin–orbit coupling. The plasma frequency is Drude's, unscreened. All electrons are taken to have one mean free path λ, which isn't calculated. Correlations that make electrons heavier are left out."], "values": {"plasma_frequency_eV": 3.64, "rms_fermi_velocity_1e5_m_per_s": 2.9, "resistivity_times_mean_free_path_1e-16_ohm_m2": 12.8, "lowest_plasma_frequency_eV": 2.31, "highest_plasma_frequency_eV": 5.39, "resistivity_times_mean_free_path_along_best_axis_1e-16_ohm_m2": 6.77, "resistivity_times_mean_free_path_along_worst_axis_1e-16_ohm_m2": 23.3}, "structure": {"cell": {"a": 9.299, "c": 3.023}, "sites": [["Sc", "4g", 0.1743, 0.6743, 0], ["Ru", "2c", 0, 0.5, 0.5], ["Ru", "8j", 0.0709, 0.2149, 0.5], ["Ga", "2a", 0, 0, 0], ["B", "4g", 0.3745, 0.8745, 0]], "relaxed_in": "r²SCAN", "starting_structure": "a calculated one from the Alexandria database"}, "ground_state": {"method": "r²SCAN", "program": "dft", "energy_above_hull_meV_per_atom": 0, "magnetic_order": "none"}, "notes_on_the_results": {"notes": ["The plasma frequency is 2.31 eV in the ab plane and 5.39 along c, with a root mean square of 3.64. On their own k-mesh, these sums have 0.79 states per eV and atom at the Fermi level.", "The resistivity times λ is 23.3 × 10⁻¹⁶ Ω m² in the ab plane and 6.77 along c, with a harmonic mean of 12.8."]}, "run_times": {"this_property": ["r²SCAN single point with band energies, 7 runs (20 atoms, 162 k-points): from 15 s (bands at 96 k-points) to 2.8 min (bands at 320 k-points) on 16 vCPUs (AMD EPYC), summing to 5.8 min.", "BoltzTraP2, band interpolation and Boltzmann transport, 4 runs (20 atoms, 14 bands): from 4 s (45 irreducible k-points) to 6 s (560 irreducible k-points) on 4 vCPUs (AMD EPYC), summing to 21 s.", "Together these used 95 vCPU-minutes."]}}